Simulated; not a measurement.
{"formula": "LiVS2", "space_group": "P-3m1", "property": "relaxed structure and formation energy", "method": {"name": "r²SCAN", "program": "dft", "known_error": "On magnetic metals in our tests, it missed measured formation enthalpies by 0.08 eV per atom and volumes by 2% on average. Its competing phases and elements may have used any of our builds. Put on one zero, their energies agreed within 0.13 meV per atom in nine of ten, but about one magnetic run in fifty ended in another state."}, "notes": ["A learned potential took the relaxation's first steps, and DFT finished it. No distortion of lower symmetry was looked for, except any that an order of spins or orbitals brings, so the crystal may be unstable against one.", "The hull is built from a list of measured and predicted phases of these elements, in the same method. Most of those were relaxed by a learned potential and then loosely by DFT, which in a few left the potential's cell as it was.", "In our tests the cohesive energies of 22 transition metals missed by 0.4 eV per atom on average, and a compound carries its elements' errors in proportion.", "The formation energy is relative to bcc Li, bcc V and orthorhombic S₈.", "r²SCAN can give a metal moments that are too large, or that the real one lacks, and can choose the wrong order."], "caution": "Some of these results are doubtful; see the notes after them.", "structure": {"cell": {"a": 3.454, "c": 6.105}, "sites": [["Li", "1a", 0, 0, 0], ["V", "1b", 0, 0, 0.5], ["S", "2d", "1/3", "2/3", 0.2693]], "relaxed_in": "r²SCAN", "before_relaxation": {"source": "a measured one from the Crystallography Open Database", "space_group": "P-3m1", "cell": {"a": 3.38, "c": 6.138}, "sites": [["Li", "1a", 0, 0, 0], ["V", "1b", 0, 0, 0.5], ["S", "2d", "1/3", "2/3", 0.265]]}}, "values": {"formation_energy_eV_per_atom": -1.368, "energy_above_hull_meV_per_atom": 0, "cohesive_energy_eV_per_atom": 4.41, "band_gap_eV": 0.0, "states_at_fermi_level_per_eV_per_atom": 0.11, "unenhanced_sommerfeld_coefficient_mJ_per_K2_per_mol_of_atoms": 0.26, "density_g_per_cm3": 3.21, "volume_Å3_per_atom": 15.77, "magnetic_order": "antiferromagnetic", "kind_of_order_is_decided_in_this_method": false, "net_moment_μB_per_formula_unit": 0.0, "dimensions_of_bonding": 3, "is_polar": false, "nearest_neighbours_Å": {"V–S": 2.44, "Li–S": 2.58}, "neighbours": {"Li": "6 S at 2.58 Å [LiS₆ octahedron, angles 84 to 96°]", "V": "6 S at 2.44 Å [VS₆ octahedron]", "S": "3 V at 2.44 Å and 3 Li at 2.58 Å"}, "shortest_distances_of_other_pairs_Å": {"Li–V": 3.05, "Li–Li": 3.45, "V–V": 3.45}, "lowest_mixture_of_other_formulas": [{"formula": "V3S4", "space_group": "C2/m", "share_of_atoms": 0.35, "formation_energy_eV_per_atom": -1.304, "structure_is_from": "the Materials Project"}, {"formula": "LiV2S4", "space_group": "C2/m", "share_of_atoms": 0.35, "formation_energy_eV_per_atom": -1.241, "structure_is_from": "Alexandria"}, {"formula": "Li2S", "space_group": "Fm-3m", "share_of_atoms": 0.3, "formation_energy_eV_per_atom": -1.511, "structure_is_from": "the Materials Project"}], "energy_above_that_mixture_meV_per_atom": -24}, "measured": ["Measured at an unlisted temperature: a = 3.380 Å and c = 6.138 Å (Journal of Solid State Chemistry 3, 590, 1971; COD 1528269). The relaxed volume is 3.9% larger. In the measured cell, the relaxed fractional coordinates put every atom within 0.03 Å of its measured place.", "Measured: volume 15.19 Å³/atom (diffraction)."], "notes_on_the_results": {"notes": ["The states at the Fermi level are averaged over about 0.1 eV. Its bands overlap so little that this average may be what gives it most of them, so they and the Sommerfeld coefficient are only rough.", "Through its 6 S, Li shares faces with 2 V, edges with 6 Li, and corners with 12 V. Through its 6 S, V shares faces with 2 Li, edges with 6 V, and corners with 12 Li.", "Another structure of this formula, one from the Materials Project in space group R-3m, lies 14 meV per atom above the crystal.", "The relaxed crystal is itself among the listed phases, one from the Materials Project, and the Materials Project or the COD lists a sample in its space group.", "The magnetic order is undecided, since the states that were compared may fill their orbitals differently.", "In its magnetic order, a distortion strains the crystal by up to 1.0%, which is averaged out in the structure that is given. Before that averaging, V has 6 S (4 at 2.43 and 2 at 2.47 Å).", "It has no gap, as the valence and conduction bands overlap, by at least 0.07 eV.", "Its bands, in r²SCAN, touch or overlap only slightly, and that functional can close a real gap."]}, "run_times": {"relaxation_and_ground_state": ["r²SCAN single point, 8 runs: from 6 s (4 atoms, 196 k-points, spin-polarised) to 11 s (4 atoms, 1,152 k-points, spin-polarised, light settings) on 4 vCPUs (AMD EPYC), summing to 63 s.", "r²SCAN single point, 13 runs (spin-polarised): from 8 s (8 atoms, 486 k-points, light settings) to 46 s (8 atoms, 2,304 k-points) on 16 vCPUs, summing to 4.0 min.", "r²SCAN relaxation, 2 runs (4 atoms, spin-polarised): 10 s (648 k-points, 2 steps) and 15 s (726 k-points, 7 steps) on 4 vCPUs (AMD EPYC).", "r²SCAN relaxation, 5 runs (spin-polarised): from 11 s (4 atoms, 3,600 k-points, 3 steps) to 19 s (16 atoms, 144 k-points, 7 steps) on 16 vCPUs (AMD EPYC), summing to 72 s.", "r²SCAN single point with band energies, 2 runs (8 atoms, 2,304 k-points, spin-polarised): 24 s (bands at 452 k-points) and 26 s (bands at 10 k-points) on 16 vCPUs (AMD EPYC).", "Together these used 1.7 vCPU-hours."]}}